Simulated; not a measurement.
{"property": "how strain changes a point defect's energies", "host": "B2 NiAl", "formula": "NiAl", "defect": "Cd on a site of Al", "symbol": "Cd_Al", "method": "Plane-wave PAW DFT, in a supercell of 128 sites with 6×6×6 k-points, Methfessel–Paxton smearing of 0.2 eV and the defect's own symmetry, at 0 K and without vibrations, dispersion or spin–orbit coupling. It started on that site and was rattled and relaxed, and no other site was searched. PBEsol relaxed the atoms to 0.005 eV/Å without strain, and to 0.01 at each strain of the series. r²SCAN and RPBE each moved the atoms again, without strain. Each method has its own lattice and elastic constants, and its cutoff's middle is 390 eV in PBEsol, 570 eV in r²SCAN and 390 eV in RPBE. Each relaxed cell was searched for lower electronic states of that symmetry. A strained one starts from the unstrained structure and magnetic order, so another form may come lower under strain. Dipoles come from the stress less the perfect supercell's, averaged over the defect's own symmetry.", "known_error": "On about 4×4×4 k-points the main method (PBEsol, or RPBE in Fe, Co and Ni) missed 63 measured volumes of solutes and vacancies in elemental metals by just over 25% of their mean size on average, with every clear sign right, which narrowly fails a mark that was set beforehand. It was worst in iron and for both vacancies that were checked, whose contractions came out about twice the measured ones. No compound was checked. The series' departures from straight lines depend on the k-mesh, and are unsure.", "definitions": "Strain and stress are positive in tension. The conventional cell's a lies along x and its b in the plane of x and y, and tensors are listed as xx, yy, zz, yz, xz and xy. The elastic dipole is minus the formation energy's slope in the strain, with the atoms' chemical potentials fixed. The relaxation volume is that energy's slope in the pressure, where 1 Å³ is 6.24 meV/GPa. It's the crystal's change of volume at a fixed number of sites. An atom's listed neighbours are only its nearest, and may leave out bonds that are over about a tenth longer. Under biaxial strain the crystal is a film on the named plane with a free face, and under uniaxial stress a bar along the named direction with free sides, both by linear elasticity.", "notes": [], "host_crystal": {"space_group": "Pm-3m", "a_b_c_Å": {"PBEsol": [2.862, 2.862, 2.862], "r²SCAN": [2.864, 2.864, 2.864], "RPBE": [2.916, 2.916, 2.916]}, "volume_per_atom_Å3": {"PBEsol": 11.72, "r²SCAN": 11.74, "RPBE": 12.4}, "bulk_modulus_GPa": {"PBEsol": 173, "r²SCAN": 176, "RPBE": 149}, "elastic_constants_in_PBEsol_GPa": {"C11": 225, "C12": 147, "C44": 128}}, "structure_in_PBEsol": {"point_group_within_0.04_Å": "m-3m", "in_words": "One Cd has 8 Ni at 2.59 Å and 6 Al at 2.86 Å, and lies on a site of Al, which in the perfect crystal has 8 neighbours at a mean 2.48 Å.", "nearest_atoms_Å": ["Cd 0.00 0.00 0.00", "Ni -1.50 -1.50 -1.50", "Ni -1.50 -1.50 1.50", "Ni 1.50 -1.50 -1.50", "Ni 1.50 -1.50 1.50", "Ni -1.50 1.50 -1.50", "Ni -1.50 1.50 1.50", "Ni 1.50 1.50 -1.50", "Ni 1.50 1.50 1.50", "Al 0.00 0.00 2.86", "Al 2.86 0.00 0.00", "Al 0.00 0.00 -2.86", "Al 0.00 2.86 0.00", "Al -2.86 0.00 0.00", "Al 0.00 -2.86 0.00"]}, "Bader_charges_and_volumes_in_PBEsol": "Cd -0.09 e and 15.3 Å³; the perfect host's Al +1.74 e and 6.2 Å³; the perfect host's Ni -1.74 e and 17.2 Å³", "elastic_dipole_eV": {"PBEsol": [6.3, 6.3, 6.3, 0.0, 0.0, 0.0], "r²SCAN": [6.9, 6.9, 6.9, 0.0, 0.0, 0.0], "RPBE": [6.6, 6.6, 6.6, 0.0, 0.0, 0.0]}, "relaxation_volume_Å3": {"PBEsol": 5.9, "r²SCAN": 6.3, "RPBE": 7.1}, "slopes_of_the_formation_energy": {"meV_per_%_of_biaxial_strain": {"(0 0 1)": {"PBEsol": -44, "r²SCAN": -50, "RPBE": -46}}, "meV_per_%_of_strain_under_uniaxial_stress": {"[1 0 0]": {"PBEsol": -13, "r²SCAN": -15, "RPBE": -14}}}, "agreement_of_the_methods": "Each of the defect's volumes and slopes has 3 methods. Of the 3 that aren't close to zero, they agree on every sign, and their range is a median 13% of the largest size.", "series_in_PBEsol": {"hydrostatic_pressure": {"volume_change_%": [-1.5, 0.0, 1.5], "pressure_GPa": [2.68, 0.0, -2.5], "defect": {"change_in_formation_energy_meV": [96, 0, -93], "mean_distance_from_Cd_to_its_8_nearest_Ni_Å": [2.58, 2.594, 2.607]}}, "biaxial_strain_on_(0 0 1)": {"strain_%": [-2.0, -1.0, 0.0, 1.0, 2.0], "stress_GPa": [-3.42, -1.75, 0.0, 1.86, 3.87], "volume_change_per_unit_strain": 0.69, "defect": {"change_in_formation_energy_meV": [79, 42, 0, -46, -95], "mean_distance_from_Cd_to_its_8_nearest_Ni_Å": [2.581, 2.587, 2.594, 2.601, 2.608]}}, "uniaxial_stress_along_[1 0 0]": {"strain_%": [-1.0, 0.0, 1.0], "stress_GPa": [-1.16, 0.0, 1.02], "volume_change_per_unit_strain": 0.21, "defect": {"change_in_formation_energy_meV": [12, 0, -14], "mean_distance_from_Cd_to_its_8_nearest_Ni_Å": [2.592, 2.594, 2.596]}}}, "run_times": ["PBEsol relaxation, in the DFT code (128 atoms): 57 s on 32 vCPUs (AMD EPYC 9755).", "PBEsol relaxation and search for lower states of the perfect supercell, in the DFT code (128 atoms): 56 s on 32 vCPUs (AMD EPYC).", "PBEsol relaxation and search for lower states, in the DFT code (128 atoms): 122 s on 32 vCPUs (Intel Xeon).", "PBEsol relaxations and searches for lower states under strain of the perfect supercell, in the DFT code, 3 runs (128 atoms): 116 to 393 s each on 32 vCPUs (AMD EPYC).", "PBEsol relaxations and searches for lower states under strain, in the DFT code, 3 runs (128 atoms): 159 to 929 s each on 32 vCPUs (AMD EPYC, AMD EPYC 9755, Intel Xeon).", "r²SCAN relaxation and search for lower states of the perfect supercell, in the DFT code (128 atoms): 123 s on 32 vCPUs (AMD EPYC).", "r²SCAN relaxation and search for lower states, in the DFT code (128 atoms): 284 s on 32 vCPUs (AMD EPYC).", "RPBE relaxation and search for lower states of the perfect supercell, in the DFT code (128 atoms): 76 s on 32 vCPUs (AMD EPYC).", "RPBE relaxation and search for lower states, in the DFT code (128 atoms): 139 s on 32 vCPUs (Intel Xeon)."]}